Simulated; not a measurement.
{"formula": "Y2AlCrO6", "space_group": "P2_1/c", "property": "surface energy and band edges", "of": {"face": "(1 1 -3)", "termination": "O, with 3 O at 0.15 Å beneath it as cut"}, "method": {"name": "r²SCAN+U (U = 1 eV on Cr) on a slab, with HSE06 for the band edges that are marked so", "program": "dft", "known_error": "Magnets with a gap are untested, and on ten faces of other crystals ionisation energies were on average 0.8 eV too low in r²SCAN and 0.4 eV off in HSE06, and up to 1.7 and 1.1 too low. No slab in those tests had a U."}, "notes": ["The slab was started in the crystal's magnetic order, and no other was tried at the face.", "The band edges are the crystal's own, and leave out the face's states in the gap.", "The moments are sizes, for each element's outermost atoms, however deep those lie. Each is within a sphere whose radius is about 0.4 of its atom's shortest bond, so a change in that bond at the face changes the value by that alone.", "The cut breaks 15.0 Y–O (2.28 to 2.62 Å), 5.0 Al–O (1.90 Å) and 5.0 Cr–O (1.99 to 2.00 Å) bonds per nm², for the two new faces together.", "With a U, the d or f electrons at a face may have several states, and no other was sought.", "The slab is bare and stoichiometric. A learned potential (PET-OMat) chose its cut and starting positions, from which r²SCAN+U relaxed it, with its middle held. A reconstruction may have been missed.", "The remaining notes are on the crystal's structure and ground state.", "In our tests on oxides, the gap in r²SCAN with a U missed measured ones by 0.5 eV on average, and was about as often too wide as too narrow.", "r²SCAN+U can choose the wrong magnetic order, or give one to a crystal that really has none."], "caution": "The crystal's structure or ground state is in some doubt; see the notes after the results.", "values": {"surface_energy_J_per_m2": 1.67, "ionisation_energy_eV": 5.97, "electron_affinity_eV": 2.32, "ionisation_energy_hse06_eV": 6.85, "electron_affinity_hse06_eV": 1.74, "gap_at_face_eV": 2.33, "filled_surface_states_above_valence_top_eV": 0.31, "empty_surface_states_below_conduction_bottom_eV": 1.01, "tensile_surface_stress_averaged_over_directions_N_per_m": 2.1, "outer_atoms_move_out_from_slab_middle_A": {"O": -0.23}, "moment_within_spheres_of_topmost_atoms_μB": {"Cr": 2.3}, "their_moment_within_spheres_in_the_crystal_μB": {"Cr": 2.4}}, "structure": {"cell": {"a": 5.217, "b": 5.436, "c": 9.102, "beta": 124.91}, "sites": [["Y", "4e", 0.265, 0.0611, 0.75], ["Al", "2a", 0, 0, 0], ["Cr", "2d", 0.5, 0, 0.5], ["O", "4e", 0.1481, 0.0293, 0.2442], ["O", "4e", 0.2447, 0.7068, 0.051], ["O", "4e", 0.3443, 0.1963, 0.049]], "relaxed_in": "r²SCAN+U (U = 1 eV on Cr)", "starting_structure": "a calculated one from the Open Quantum Materials Database", "slab": {"atoms": 240, "thickness_A": 15.9, "surface_cell": {"a": 10.61, "b": 15.07, "gamma": 91.6}}}, "ground_state": {"method": "r²SCAN+U", "program": "dft", "energy_above_hull_meV_per_atom": 3, "magnetic_order": "antiferromagnetic", "kind_of_order_is_decided_in_this_method": false}, "notes_on_the_results": {"notes": ["The remaining notes are on the crystal's structure and ground state.", "The magnetic order is undecided, since the lowest states are too close to rank with confidence.", "The gap depends on the order: in r²SCAN+U and on the same k-points, another state, with a net moment of 3.0 μB per formula unit, has a gap that is 0.23 eV narrower."]}, "run_times": {"this_property": ["The learned potential PET-OMat, first guess at the structure, which DFT may not use (40 atoms): 11 s on 4 vCPUs (AMD EPYC).", "The learned potential PET-OMat, screening and relaxations of candidate slabs, 5 runs: from 1.7 min (at most 96 atoms, 1 face) to 14 min (at most 200 atoms, 10 faces) on 16 vCPUs (AMD EPYC), summing to 23 min.", "r²SCAN+U relaxation in a fixed cell, 6 runs (spin-polarised, cell with vacuum): from 67 s (80 atoms, 4 k-points, 5 steps) to 5.6 min (240 atoms, 4 k-points, 4 steps) on 16 vCPUs (AMD EPYC), summing to 19 min.", "r²SCAN+U single point, 16 runs (spin-polarised): from 23 s (40 atoms, 40 k-points) to 5.5 min (120 atoms, 8 k-points, cell with vacuum) on 16 vCPUs (AMD EPYC), summing to 33 min.", "r²SCAN+U single point, 2 runs (120 atoms, 55 k-points, spin-polarised, cell with vacuum): 15 to 19 min each on 32 vCPUs (AMD EPYC).", "r²SCAN+U single point with band energies, 5 runs (spin-polarised): from 13 s (40 atoms, 12 k-points, bands at 1 k-point) to 12 min (240 atoms, 4 k-points, bands at 14 k-points, cell with vacuum) on 16 vCPUs (AMD EPYC), summing to 23 min.", "HSE06 single point with band energies (40 atoms, 12 k-points, bands at 2 k-points, spin-polarised): 68 s on 16 vCPUs (AMD EPYC).", "HSE06 single point, 3 runs (spin-polarised, cell with vacuum): from 3.2 min (80 atoms, 4 k-points) to 11 min (160 atoms, 2 k-points) on 16 vCPUs (AMD EPYC), summing to 19 min.", "Together these used 49 vCPU-hours.", "These runs were for 5 cuts of its faces together."]}}